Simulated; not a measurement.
{"conductor": "ZrN (rock salt)", "boundary": "Σ17 (223)[1-10] symmetric tilt boundary", "disorientation_deg": 61.9, "series": ["The resistance of grain boundaries in ZrN (rock salt): symmetric tilt about [1-10]", "The resistance of the Σ17 (223)[1-10] symmetric tilt boundary in cubic conductors"], "method": "Landauer transmission at zero bias between two semi-infinite perfect crystals, from plane-wave PAW DFT in our DFT code, in r²SCAN, PBEsol and LAK (the meta-GGA of Lebeda, Aschebrock and Kümmel), all on one structure. The junction's potential comes from a slab of 172 atoms, with about 15 Å or more of each crystal, k-points that span 57 Å or more, Fermi–Dirac occupations at 300 K and no search for lower electronic states. Each crystal's potential comes from a bulk run of its own. The plane waves fade out smoothly around 510 eV in r²SCAN, 480 eV in PBEsol and 570 eV in LAK. The conductance per area, G, is averaged over the electrons' energies at 300 K, with the atoms at rest, and is summed over 242 inequivalent k-points in r²SCAN, which the program refined. With G₁ and G₂ the perfect crystals' ballistic conductances, the specific resistance is 1/G − (1/G₁ + 1/G₂)/2, a formula that takes the arriving electrons' directions to be randomised. 1 fΩ m² is 10⁻¹⁵ Ω m². In r²SCAN, PBEsol and LAK we left out the program's second self-consistent run, at 300 K and on refined k-points.", "structure_found_by": "The clean boundary is flat, ordered and at 0 K. 3,433 trials on interatomic potentials, ranked by the learned potential PET-MAD, proposed its forms, at the crystal's own composition. r²SCAN relaxed the best in a periodic bicrystal, whose boundaries are about 13 Å apart, and this is the lowest that ended soundly, or the simplest that ties with it. It was then set between two perfect crystals at r²SCAN's lattice, which were held at the offset of that bicrystal's grains, and r²SCAN relaxed the 18 Å between them again, in a slab with about 7 Å or more of each.", "tests": "On 15 ordered grain boundaries in 11 conductors, 25 Å of each crystal in the slab changed the resistance by at most 0.5%. Relaxing a region about 10 Å thicker around each of those boundaries changed its resistance by at most 2%. As a second code, SIESTA with TBtrans repeated 200 of our smaller ordered boundaries in PBEsol, on the same structures and by the same formula. Of those, 95 had a guest, and 183 were drawn at random. It gave no result on 2 more. Our DFT code's whole resistance differed from SIESTA's by a median 1.3%, and by at most 20%.", "lab_check": "We found no usable measurement of the resistance of a boundary or fault in such a compound. On elemental metals' clean boundaries this method missed its lab check, as in earlier studies, since real polycrystals resisted up to several times as much.", "doubts": ["Some of these results are doubtful; see the notes after them."], "results": {"r²SCAN": {"specific_resistance_fOhm_m2": 2.96, "conductance_per_fOhm_m2": 0.2616, "perfect_crystal's_ballistic_conductance_per_fOhm_m2": 1.16, "percent_of_channels_reflected": 77.4, "program's_estimate_of_the_k_sum's_error_in_the_conductance_percent": 0.7}, "PBEsol": {"specific_resistance_fOhm_m2": 2.61, "conductance_per_fOhm_m2": 0.2883, "perfect_crystal's_ballistic_conductance_per_fOhm_m2": 1.16, "percent_of_channels_reflected": 75.1, "program's_estimate_of_the_k_sum's_error_in_the_conductance_percent": 0.7}, "LAK": {"specific_resistance_fOhm_m2": 3.16, "conductance_per_fOhm_m2": 0.2481, "perfect_crystal's_ballistic_conductance_per_fOhm_m2": 1.15, "percent_of_channels_reflected": 78.5, "program's_estimate_of_the_k_sum's_error_in_the_conductance_percent": 0.8}}, "range_across_methods_as_percent_of_their_mean": 19.2, "resistivity_that_one_such_boundary_across_a_line_every_10_nm_would_add_uOhm_cm": {"r²SCAN": 29.6, "PBEsol": 26.1, "LAK": 31.6}, "copper_calculated_likewise": {"boundary": "Σ5 (210)[001] symmetric tilt boundary", "specific_resistance_fOhm_m2": {"r²SCAN": 0.142, "PBEsol": 0.14, "LAK": 0.146}, "this_boundary's_over_that": {"r²SCAN": 21, "PBEsol": 19, "LAK": 22}}, "the_boundary": {"about": "In r²SCAN, for the clean boundary in the periodic bicrystal. A bond joins unlike atoms within 2.87 Å. An atom is disturbed if its neighbours lie, as a root mean square, over a tenth of the shortest bond from their places in either grain.", "lattice_constants_A": [4.586, 4.586, 4.586], "energy_J_m2": 1.982, "excess_volume_A3_per_A2": 0.48, "repeat's_area_A2": 43.4, "the_boundary's_plane_is": "a glide plane", "disturbed_atoms_per_nm2": 55.4, "net_bonds_missing_per_nm2": 9.2, "shortest_distances_A": {"bicrystal": {"N–N": 2.66, "N–Zr": 2.08, "Zr–Zr": 3.01}, "bulk": {"N–N": 3.24, "N–Zr": 2.29, "Zr–Zr": 3.24}}}, "its_electrons": {"method": "r²SCAN", "percent_reflected_at_0.15_eV_below_the_Fermi_level_at_it_and_0.15_eV_above": [76, 77, 77]}, "structure": {"repeat_in_the_plane_A": [[3.2427, 0.0, 0.0], [0.0, 13.37, 0.0]], "lower_crystal": {"fills_the_heights_below_A": 3.576, "vectors_A": [[-3.2427, 0.0, 0.0], [0.0, -13.37, 0.0], [1.6214, -2.7527, 0.5561]], "atoms_A": [["Zr", 0.0, 11.404, 6.079], ["N", 0.0, 12.19, 9.972]]}, "atoms_between_A": [["N", 1.621, 2.372, 3.847], ["Zr", 0.0, 9.029, 3.85], ["N", 0.0, 12.975, 4.403], ["Zr", 1.621, 6.285, 4.403], ["N", 1.621, 10.235, 4.931], ["Zr", 0.0, 3.535, 4.974], ["N", 0.0, 7.434, 5.528], ["Zr", 1.621, 0.803, 5.492], ["N", 1.621, 4.698, 6.118], ["Zr", 0.0, 11.395, 6.053], ["Zr", 1.621, 8.66, 6.573], ["N", 0.0, 1.979, 6.679], ["N", 1.621, 12.597, 7.181], ["Zr", 0.0, 5.883, 7.223], ["N", 0.0, 9.852, 7.699], ["Zr", 1.621, 3.149, 7.85], ["Zr", 0.0, 0.375, 8.304], ["N", 1.621, 7.034, 8.307], ["Zr", 1.621, 10.988, 8.846], ["N", 0.0, 4.325, 8.924], ["Zr", 0.0, 8.283, 9.318], ["N", 1.621, 1.523, 9.364], ["N", 0.0, 12.109, 9.853], ["Zr", 1.621, 5.441, 10.209], ["N", 1.621, 9.425, 10.49], ["Zr", 0.0, 2.645, 10.639], ["N", 0.0, 6.798, 10.816], ["Zr", 1.621, 13.251, 11.052], ["Zr", 0.0, 10.605, 11.814], ["Zr", 1.621, 7.793, 12.056], ["N", 1.621, 1.995, 12.146], ["N", 0.0, 12.574, 12.48], ["N", 1.621, 5.889, 12.947], ["N", 0.0, 8.68, 13.282], ["Zr", 0.0, 1.108, 13.371], ["Zr", 1.621, 3.92, 13.613], ["Zr", 0.0, 6.566, 14.375], ["N", 1.621, 0.113, 14.611], ["Zr", 1.621, 9.33, 14.789], ["N", 0.0, 2.74, 14.938], ["Zr", 0.0, 12.126, 15.218], ["N", 1.621, 5.424, 15.575], ["N", 0.0, 8.208, 16.063], ["Zr", 1.621, 1.598, 16.11], ["N", 1.621, 11.01, 16.503], ["Zr", 0.0, 4.303, 16.582], ["N", 0.0, 0.349, 17.12], ["Zr", 1.621, 7.06, 17.123], ["Zr", 0.0, 9.834, 17.577], ["N", 1.621, 3.167, 17.729], ["Zr", 1.621, 12.568, 18.205], ["N", 0.0, 5.912, 18.246], ["N", 1.621, 8.664, 18.748], ["Zr", 0.0, 1.975, 18.854], ["N", 0.0, 11.383, 19.31], ["Zr", 1.621, 4.71, 19.375], ["N", 1.621, 0.749, 19.899], ["Zr", 0.0, 7.488, 19.935], ["N", 0.0, 3.55, 20.496], ["Zr", 1.621, 10.22, 20.453], ["N", 1.621, 6.29, 21.025], ["Zr", 0.0, 12.97, 21.025], ["N", 0.0, 9.057, 21.581], ["Zr", 1.621, 2.344, 21.577]], "upper_crystal": {"fills_the_heights_above_A": 21.851, "vectors_A": [[3.2427, 0.0, 0.0], [0.0, 13.37, 0.0], [-1.6214, 2.7527, 0.5561]], "atoms_A": [["Zr", 0.0, 1.966, 18.793], ["N", 0.0, 1.18, 22.685]]}}, "notes_on_the_results": {"doubts": ["In the transmission's longer slab r²SCAN leaves a force of 0.15 eV/Å on a relaxed atom."]}, "run_times": ["r²SCAN relaxation between two leads, in our DFT code (116 atoms): 94 s on 32 vCPUs (AMD EPYC).", "r²SCAN transmission in our DFT code (172 atoms): 68 s on one H100.", "PBEsol transmission in our DFT code (172 atoms): 70 s on one H100.", "LAK transmission in our DFT code (172 atoms): 84 s on one H100."]}